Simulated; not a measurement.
{"formula": "AgCuGe2Te4", "space_group": "Fmm2", "property": "plasma frequency and Fermi velocity", "method": {"name": "r²SCAN+rVV10", "program": "The DFT code and BoltzTraP2 26.3.1", "known_error": "In our tests on 28 metals, its plasma frequencies missed the measured ones by 13% in the median and were mostly too high, most of all in the magnets Fe and FeSn, at 1.7 and 2.6 times the measured."}, "notes": ["BoltzTraP2 interpolated the bands from 7944 irreducible k-points. The sums over the Fermi surface are at 300 K, without spin–orbit coupling. The plasma frequency is Drude's, unscreened. All electrons are taken to have one mean free path λ, which isn't calculated. Correlations that make electrons heavier are left out.", "The remaining notes are on the crystal's structure and ground state.", "r²SCAN+rVV10 puts Cu's and Ag's filled d levels too high, so such a compound's gap is typically 0.6 to 1.1 eV too narrow, and can close."], "caution": "Some of these results are doubtful; see the notes after them.", "structure": {"cell": {"a": 8.395, "b": 9.968, "c": 10.892}, "sites": [["Ag", "4a", 0, 0, 0], ["Cu", "4a", 0, 0, 0.4897], ["Ge", "8b", 0.25, 0.25, 0.2517], ["Te", "8c", 0, 0.2349, 0.5928], ["Te", "8d", 0.2388, 0, 0.3453]], "relaxed_in": "r²SCAN+rVV10", "starting_structure": "a calculated one from the Alexandria database"}, "values": {"plasma_frequency_eV": 2.92, "rms_fermi_velocity_1e5_m_per_s": 6.54, "resistivity_times_mean_free_path_1e-16_ohm_m2": 45.1, "lowest_plasma_frequency_eV": 1.11, "highest_plasma_frequency_eV": 4.75, "resistivity_times_mean_free_path_along_best_axis_1e-16_ohm_m2": 19.7, "resistivity_times_mean_free_path_along_worst_axis_1e-16_ohm_m2": 152}, "ground_state": {"method": "r²SCAN+rVV10", "program": "dft", "energy_above_hull_meV_per_atom": 81, "magnetic_order": "none"}, "notes_on_the_results": {"notes": ["The plasma frequency is 4.75 eV along b, 1.37 along a and 1.11 along c, with a root mean square of 2.92. On their own k-mesh, these sums have 0.22 states per eV and atom at the Fermi level.", "The resistivity times λ is 19.7 × 10⁻¹⁶ Ω m² along b, 108 along a and 152 along c, with a harmonic mean of 45.1.", "Its free electrons move almost only along one direction. Such a metal often opens a gap by a Peierls distortion, which needs a larger cell or less symmetry than the relaxation allows."]}, "run_times": {"this_property": ["r²SCAN+rVV10 single point with band energies, 16 runs (8 atoms, 6×6×6 k-mesh): from 8 s (bands at 64 k-points) to 73 s (bands at 1,588 k-points) on 16 vCPUs (AMD EPYC), summing to 12 min.", "BoltzTraP2, band interpolation and Boltzmann transport, 5 runs (8 atoms, 3 bands): from 4 s (64 irreducible k-points) to 56 s (2,772 irreducible k-points) on 4 vCPUs (AMD EPYC), summing to 77 s.", "BoltzTraP2, band interpolation and Boltzmann transport (8 atoms, 3 bands, 7,944 irreducible k-points): 4.1 min on 32 vCPUs (AMD EPYC).", "Together these used 5.4 vCPU-hours."]}}